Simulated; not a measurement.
{"material": "amorphous La₀.₇Al₀.₃O₁.₅ on InSb", "family": "amorphous insulators on silicon, germanium and other cubic channels", "design": {"channel": "InSb", "host": "La", "guest": "Al", "share": 0.3, "nitrogen": 0}, "what": "band alignment of amorphous La₀.₇Al₀.₃O₁.₅ and InSb(001), as the mean of 10 stacks", "method": "A stack is periodic, with two abrupt interfaces on InSb(001), and has no native oxide, interlayer, hydrogen or fixed charge. Both of the channel's faces end in In. The insulator has just enough extra anions to take the electrons of the faces' cut bonds. The insulator was melted and quenched between the faces by the learned potential PET-MAD, with every mass set to 25 u, under restraints that keep the channel whole, its back bonds free of anions, the anions apart and the film unpolarised. Then r²SCAN relaxed it for up to about eight steps at one k-point, with the channel's inner planes held, and lined up the two sides by the potentials at their atoms. The insulator's edges are medians over 6 cells of the glass alone, which PET-MAD quenched and r²SCAN relaxed. They are from PBE0 with 1/ε∞ of exact exchange, in one snapshot of PET-MAD's zero-point and 300 K vibrations. The channel's edges are HSE06's at r²SCAN's lattice, with the valence edge raised as spin–orbit coupling raises r²SCAN's. The code is our DFT code, but for the channel's lattice and spin–orbit shift and the glass's ε∞, which are VASP's. The optical permittivity is from r²SCAN in VASP.", "check_against_measurements": {"summary": "This method failed its check, against internal photoemission from one group on 12 channels and photoemission from seven groups on silicon. Between channels, a change in the insulator's conduction edge over the channel's valence edge was 0.68 eV off (root mean square), where 0.5 was allowed and predicting no change gives 0.70. A change of insulator was 0.69 eV off for electrons, against 0.64, and 0.87 for holes, against 0.92. Without silica, both were about twice as far off as predicting no change. Against internal photoemission, the conduction edges of insulators other than silica lay 0.5 eV too low on silicon, on average, and 0.5 eV too high on germanium. Barriers for holes were 0.7 eV too high on average, and Al₂O₃'s and HfO₂'s on silicon 0.9 to 2.3 eV too high. Nine of the alloy channels weren't compared, SiGe among them. The channel's gap, which the barrier for electrons subtracts, is unchecked, as are the density, the permittivity and the bonds.", "properties": {}}, "caveats": ["The potential feels no long-range field, and it sets where the ions near the interface end up, and so the interface's dipole. Melting eight pairs again in r²SCAN moved their mean barriers by up to 0.7 eV, and the standard errors leave that out.", "A stack has a gap if r²SCAN gives it over 0.3 eV at its one k-point. The others are averaged in, and the mean is unsound if they are the majority.", "By our own rule, a cell is partly crystallised if its cations' strongest Bragg peak is over half a perfect crystal's. Glassy ones have 0.15 to 0.4 of it, and some lie between.", "The hybrid's gaps of these glasses can miss those of real films by about 2 eV either way. Silica's is 9.9 eV against a measured 8.9 (Afanas'ev and Stesmans, 2000)."], "caution": "Some of these results are doubtful; see the notes after them.", "percent_of_stacks_with_a_gap": 100.0, "channel_gap_ev": 0.017, "values": {"electron_barrier_ev": 3.241, "hole_barrier_ev": 2.249, "insulator_gap_ev": 5.506, "density_g_cm3": 5.406, "optical_permittivity": 3.782}, "standard_errors_of_sampling": {"electron_barrier_ev": 0.114, "hole_barrier_ev": 0.104, "insulator_gap_ev": 0.126, "density_g_cm3": 0.049, "optical_permittivity": 0.034}, "standard_deviation_between_stacks_ev": 0.249, "with_the_glass_edges_from": {"r2scan": {"electron_barrier_ev": 2.692, "hole_barrier_ev": 1.344}, "hse06": {"electron_barrier_ev": 3.026, "hole_barrier_ev": 2.053}, "dielectric_dependent_pbe0_at_rest": {"electron_barrier_ev": 3.429, "hole_barrier_ev": 2.511}}, "partly_crystallised_but_counted_with_the_rest": {"stacks": "0 of 10", "cells_of_the_glass": "0 of 6"}, "definitions": "The barrier for holes is the channel's valence edge less the insulator's, and that for electrons is the insulator's conduction edge less the channel's. By our own rule, the glass's valence edge passes over one filled level for every 20 anions, which in oxides usually puts it 0.2 to 0.7 eV under the highest, and with nitrogen can put it further. Its conduction edge passes over up to as many empty levels that are spread over fewer than ten atoms.", "notes_on_the_results": {"caveats": ["The channel has next to no gap in this calculation, and any that the real one has would lower the barrier for electrons."]}, "run_times": ["r²SCAN and HSE06 on the channel's crystal in our DFT code (8 atoms): 59 s on 16 vCPUs (AMD EPYC).", "melt, quench and vibrations of the glass with PET-MAD, 6 runs (100 atoms): 1,392 to 1,941 s each on 4 vCPUs (AMD EPYC).", "r²SCAN relaxation of the glass in our DFT code, 6 runs (100 atoms): 110 to 1,092 s each on 16 vCPUs (AMD EPYC, Intel Xeon).", "levels of the glass in our DFT code, once with HSE06 and twice with dielectric-dependent PBE0, 6 runs (100 atoms): 223 to 820 s each on 16 vCPUs (AMD EPYC, Intel Xeon).", "melt and quench of the insulator on the channel with PET-MAD, 10 runs (275 atoms): 590 to 1,672 s each on 16 vCPUs (AMD EPYC, Intel Xeon).", "r²SCAN relaxation of the stack in our DFT code, 10 runs (275 atoms): 426 to 1,100 s each on 16 vCPUs (AMD EPYC)."]}